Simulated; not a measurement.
{"formula": "CoPdRhS4", "space_group": "Imma", "property": "optical response and colour of a metal", "method": {"name": "r²SCAN", "program": "dft", "known_error": "In our tests on 21 metals, its reflectance near 633 nm missed the measured one by 4 percentage points in the median, but by 19 to 28 in copper, TiN and AuAl₂, and in an earlier test by 38 in VN."}, "notes": ["The spectrum is that of independent particles, without local fields or spin–orbit coupling. The free electrons' damping isn't calculated, but taken as 0.1 eV. The transitions between bands are smeared by 0.1 eV, and their lifetimes, which would smooth peaks and dips, are left out.", "A reflectance is a flat surface's at normal incidence, and the colour is that of its mirror reflection in daylight. They and ε are means over polarisations. The film is free-standing and has that mean ε, and the sunlight is AM1.5G. The sphere is far smaller than the wavelength, and a value for a range is a mean over photon energy.", "The lowest plasmon is taken as the first energy at which ε₁ rises through zero with an ε₂ under 2, or under 5 if that zero is sharp. The strongest peak of energy loss can lie far higher. Over 8 eV ε₁ often grazes zero, so the plasmon can be many eV wide, and another zero could have counted. Its energy hasn't been tested against measurement."], "values": {"unscreened_plasma_energy_of_free_electrons_eV": 2.49, "least_unscreened_plasma_energy_over_polarisations_eV": 2.03, "polarisation_of_plasmon_and_onset": "along b", "lowest_plasmon_eV": 21.57, "interband_onset_eV": null, "reflectance_percent": {"450 nm": 47, "550 nm": 45, "633 nm": 44, "650 nm": 45}, "permittivity_at_633_nm": {"ε1": 7.4, "ε2": 15}, "interband_ε2": {"0.5 eV": 40, "0.75 eV": 20, "1 eV": 8.4, "1.25 eV": 8.6, "1.5 eV": 12, "2 eV": 15, "3 eV": 12, "5 eV": 4.6}, "colour_CIELAB": {"L*": 73, "a*": 0, "b*": -2, "C*": 2}, "sunlight_absorbed_by_an_opaque_piece_percent": 54, "daylight_through_a_10_nm_film_percent": 28, "width_of_hyperbolic_range_eV": 0.0, "absorption_of_a_small_sphere_in_water_um2_per_um3": {"400 to 700 nm": 14, "700 to 1350 nm": 7.0}, "mean_interband_ε2_from_800_to_2500_nm": 15}, "structure": {"cell": {"a": 6.804, "b": 7.063, "c": 9.578}, "sites": [["Co", "4c", 0.25, 0.25, 0.25], ["Pd", "4e", 0, 0.25, 0.6322], ["Rh", "4a", 0, 0, 0], ["S", "8h", 0, 0.0374, 0.2451], ["S", "8i", 0.2268, 0.25, 0.0149]], "relaxed_in": "r²SCAN", "starting_structure": "a calculated one from the Alexandria database"}, "ground_state": {"method": "r²SCAN", "program": "dft", "energy_above_hull_meV_per_atom": 45, "magnetic_order": "none"}, "notes_on_the_results": {"notes": ["The free electrons' plasma energy is 2.49 eV (2.0 along a, 3.1 along b and 2.3 along c). The plasmon is given for light polarised along b, where the crystal conducts best. That polarisation's ε₁ first rises through zero at 1.04 eV, but with an ε₂ of 7.0 that is too damped to count as a plasmon. The lowest zero that is sharp, or has little loss, is the plasmon at 21.57 eV. By axis, the lowest plasmons are: none under 8 eV (a zero at 1.02 eV is too damped) along a, none under 8 eV (a zero at 1.04 eV is too damped) along b and 5.40 eV (a zero at 1.02 eV is too damped) along c.", "Up to 8 eV, the mean ε₂ of the transitions between bands has a local peak of 16 at 2.4 eV. For light polarised along b, the ε₂ of the transitions between bands is already over 1 at 0.3 eV, the lowest energy that is looked at, so no onset is given. A clear window, in which it stays under 1 just above the plasmon, is looked for only where the plasmon lies under 5 eV.", "Between 0.5 and 5 eV, a small sphere of it in water absorbs with its most prominent peak at 1.00 eV, where its cross-section for each volume is 11 μm² per μm³ and ε is −2.3 + 7.3i for the polarisation that absorbs most. By 5 eV that cross-section has risen further, to 103. The sphere's plasmon needs ε₁ near −3.5 and a small ε₂.", "From 2.79 eV to 3.28 eV, ε₁ is negative for one polarisation and positive for another, and that is the widest of several such stretches. But to count as hyperbolic it has to be larger in size than ε₂ in both, and no such range is 0.05 eV wide. Within that stretch it comes nearest at 3.11 eV, where ε is −1.4 + 11i along a, −0.86 + 13i along b and 1.1 + 8.6i along c."]}, "run_times": {"this_property": ["r²SCAN single point with independent-particle optics (14 atoms, 288 k-points, 144-point k-mesh for the optics, 177 bands, k·p interpolation between the k-points): 1.7 min on 4 vCPUs (AMD EPYC)."]}}